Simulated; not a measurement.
{"title": "CF₄ breaking the last Si–O back bond of (*O)SiF₃, on α-cristobalite SiO₂(101) with 4.9 single silanols per nm² (after 2 HF)", "sort": "cleavage of the last back bond", "process": "chemical etching, by neutral molecules or atoms in a vacuum, with no ions, light or solvent", "equation": "(*O)SiF₃ + CF₄(g) → *OCF₃ + SiF₄(g)", "notation": "A star marks an atom that is bound to the rest of the solid, a dot a dangling bond, and (g) one molecule or atom in the gas.", "surface": "α-cristobalite SiO₂(101) with 4.9 single silanols per nm². On the reacting Si atom, F took the place of OH. The surface had already been through (*O)₃SiF + HF(g) → (*O)₂SiF₂ + *OH. Then came (*O)₂SiF₂ + HF(g) → (*O)SiF₃ + *OH. Each earlier step gave the lowest such product that a search found, whatever its barrier.", "molecules": ["CF₄, carbon tetrafluoride"], "series": [{"series": "A molecule breaks one of a surface atom's bonds (the proton's relay: none; the surface: α-cristobalite SiO₂(101) with 4.9 single silanols per nm²; the site: 1; the bond: to *O (a back bond); the atom's end groups: F₃; the atom's bonds to the solid: 1; the earlier steps: 2 × HF)", "what_changes": "the etchant", "here": "CF₄"}, {"series": "A molecule breaks one of a surface atom's bonds (the etchant: CF₄; the proton's relay: none; the atom's end groups: F₃; the atom's bonds to the solid: 1; the earlier steps: 2 × HF; the kind of bond: one to the solid)", "what_changes": "the surface and its site", "here": "α-cristobalite SiO₂(101) with 4.9 single silanols per nm²; site 1; (*O)SiF₃; bond to *O (a back bond)"}, {"series": "A molecule breaks one of a surface atom's bonds (the etchant: CF₄; the proton's relay: none; the surface: α-cristobalite SiO₂(101) with 4.9 single silanols per nm²; the site: 1; the atom's end groups at first: F; the kind of bond: one to the solid; the earlier steps' gas: HF)", "what_changes": "the number of earlier steps on that atom", "here": "2, (*O)SiF₃, bond to *O (a back bond)"}], "method": {"slab": "The slab was cut from the bulk crystal, with two sheets of tetrahedra. Its lowest layers are held at the bulk's places, and their cut bonds are capped with H. Its top was annealed with the learned potential PET-MAD-S 1.6, and r²SCAN+rVV10 then chose among several forms. For this record DFT relaxed all but the 40 held atoms of the slab's 115 (Si₃₂H₁₇O₆₃F₃), in a periodic cell of 12.86 by 12.86 Å at 99° (1.63 nm²) that is 25 Å high. The cell's sides and the held atoms' places were set beforehand, with our DFT code, another plane-wave PAW code.", "dft": "Plane-wave PAW DFT in VASP 6.6.1, with a cutoff of 500 eV, the Γ point alone, Gaussian smearing of 0.01 eV and a dipole correction. Each gas is one molecule in a box, at the same cutoff. The PAW datasets are VASP's C_GW_new, F_GW_new, H_GW, O_GW_new and Si, whose projectors are applied in real space on slabs. Structures were converged on r²SCAN+rVV10's own forces, to 0.03 eV/Å unless a doubt says otherwise, by our optimiser, in which a learned potential only chooses the next point. Each energy is then a single point from a fresh start, with its total moment held at a whole number. Where a closed shell on a slab had orbitals that polarise easily, or a narrow gap, a start with opposed moments was tried too, and a triplet if that won, if the gap was narrow or, in r²SCAN+rVV10, if one atom had filled and empty levels close together. A molecule with a small gap was tried at other total moments. Other methods began from r²SCAN+rVV10's moments, and on a slab kept an open shell's total. The lowest state is given, and that search can miss a lower one. The values in HSE06-D3(BJ), rev-vdW-DF2 and RPBE are such single points on r²SCAN+rVV10's structures, and not those methods' own minima or saddles. RPBE has no dispersion term, so can put a state that dispersion binds, as it does a large adsorbed molecule, far too high. Short launches in RPBE start each run, seed its spins, and print the charges of r²SCAN+rVV10's orbitals, which they then hold still. Their energies and forces, of which VASP can warn, aren't used. HSE06's exact exchange is on VASP's coarser grid (PRECFOCK = Fast), which by an estimate puts about 1% of such cases off by 0.02 to 0.05 eV, or over 10% of a small value.", "search": "Paths were searched with the potential PET-MAD (PET-MAD-S 1.6, learned from r²SCAN without spin), with D3(BJ) added. From 1 choice of reacting atoms it relaxed 420 poses with the bonds half made, tried to climb from 56 of them to saddles, and drove the bonds from 78 other starts, and found 12 paths, repeats included. 3 of the lowest paths were then tried in DFT. The record gives one that runs downhill from the gas if there is one, and otherwise the lowest, preferring those without side reactions. Each saddle has a negative curvature in DFT, and was followed down on both sides. A lower path, or another reaction altogether, may exist. Any barrier between the gas and the path's start wasn't searched for in DFT. Beside those counts, a second search from 40 new starts, with another learned potential, offered DFT no further path. The lowest product was also sought by a second search, from new starts.", "clusters": "A value “on a cluster” is the slab's in HSE06-D3(BJ), plus the named method's less HSE06-D3(BJ)'s on CH7F7O2Si3, which is cut from each structure around the reacting atoms, with H on its 6 cut bonds. A gas is its own cluster. Those runs are PySCF's, all-electron and scalar-relativistic (X2C), with density fitting and no counterpoise correction. The functionals are in x2c-TZVPPall with added diffuse functions, and the VV10 and rVV10 terms are evaluated on densities that were converged without them. Whatever the cluster leaves out, such as most of a molecule's binding by dispersion, stays the hybrid's. As a test of the cut, the change from r²SCAN+rVV10 to HSE06-D3(BJ) in the barrier differs by 0.02 eV between cluster and slab, or 1% of that value. In six steps of deposition, ωB97M-V's values on a cluster lay a mean 0.07 eV (6%) from its values on the whole slab in our DFT code, mostly binding more, and 0.19 eV (25%) for one adsorption.", "zero_point_terms": "They are harmonic, from the vibrations of 11 atoms at and around the reacting bonds, with all the others held. DFT's are from central differences of 0.03 Å, which soften the turning of an X–H, so that a free H₂'s or HF's reads up to about 200i cm⁻¹. "}, "known_errors": ["Where 17 saddles from the same search were set against experiments, mostly for small molecules on silicon and metals, r²SCAN+rVV10's energy from the gas was off by 0.38 eV on average (70% of their mean size), and too low in 16. Against seven measured activation energies of eliminations from silanes, halodisilanes and germanes in the gas, r²SCAN+rVV10 with zero-point terms was off by 0.18 eV on average (8%), and missed our mark on the changes between like reactions (0.28 eV off, or about 100% of their mean size). On those molecules ωB97M-V (7%) and CCSD(T) (5%) met our marks. The highest step of one atom's removal didn't predict the measured activation energies of eight whole etches of Si and SiO₂, and missed our mark. Three of those, all by halogens or their atoms, had a stage for which no path to a stable product was found, and the other five were off by 0.8 eV on average (about 80%). These checks, and any counts of repeated searches, are from calculations in our DFT code, another code. The quickest 26 of 28 steps that were searched afresh in both codes had the same sort of outcome, though in one a search found only a part of the path. Their r²SCAN+rVV10 barriers and other energies differed by a mean 0.018 eV (under 2%), and by at most 0.05 eV but for two reaction energies (0.13 and 0.28 eV), whose searches probably found different products. The other 2 weren't compared.", "In a random 44 steps with a whole barrier, a harder search from another seed moved that by a mean 0.04 eV (3%), and lowered no highest saddle by over 0.05 eV, but in two it found only a barrier 0.3 or 0.5 eV (5 or 48%) higher. Of eight with a partial or stray path, it lowered one by 1.05 eV (75% of those barriers' mean). Of 11 with no barrier, it gave a saddle in one. ", "Energies are electronic ones, extrapolated to no smearing, with no zero-point, thermal or entropy terms and no spin–orbit coupling. They hold for this slab and coverage, and the slab's size wasn't varied for this case.", "A surface that earlier steps prepared may not be in its lowest form. "], "reacting_bonds": {"mechanism_searched": "The reacting Si atom gains F, and the O atom from which it parts gains CF₃.", "site_and_mechanism": "directly", "bonds_to_form": ["Si81–F117", "O85–C116"], "bonds_to_break": ["F117–C116", "Si81–O85"]}, "outcome": "One saddle was found on the path.", "values": [{"quantity": "barrier", "definition": "The energy of the saddle less that of the adsorbed complex. The path itself starts 0.05 eV above the latter, and no barrier between those two was calculated.", "eV": {"r²SCAN+rVV10": 2.93, "HSE06-D3(BJ)": 3.3, "rev-vdW-DF2": 2.95, "RPBE": 3.66, "ωB97M-V on a cluster": 3.12}, "agreement": "The slab's 3 methods with dispersion span 0.37 eV, or 13% of r²SCAN+rVV10's value.", "zero_point_term_to_add_eV": {"r²SCAN+rVV10": 0.0}}, {"quantity": "saddle's energy from the gas", "definition": "The energy of the saddle less that of the reactants apart. It's negative where the saddle lies below the gas's level.", "eV": {"r²SCAN+rVV10": 2.68, "HSE06-D3(BJ)": 3.16, "rev-vdW-DF2": 2.8, "RPBE": 3.92, "ωB97M-V on a cluster": 2.94}, "agreement": "The slab's 3 methods with dispersion agree on the sign, and span 0.48 eV, or 18% of r²SCAN+rVV10's value. RPBE, without dispersion, has the same sign as r²SCAN+rVV10.", "zero_point_term_to_add_eV": {"r²SCAN+rVV10": 0.02}}, {"quantity": "reverse barrier", "definition": "The energy of the saddle less that of the path's end.", "eV": {"r²SCAN+rVV10": 2.93, "HSE06-D3(BJ)": 3.19, "rev-vdW-DF2": 2.93, "RPBE": 3.54, "ωB97M-V on a cluster": 3.04}, "agreement": "The slab's 3 methods with dispersion span 0.26 eV, or 9% of r²SCAN+rVV10's value.", "zero_point_term_to_add_eV": {"r²SCAN+rVV10": 0.0}}, {"quantity": "largest rise", "definition": "Each method's own largest rise from one state to a later one, between the reactants and the products, among the states that it calculated. In r²SCAN+rVV10 it's from the adsorbed complex to the saddle.", "eV": {"r²SCAN+rVV10": 2.93, "HSE06-D3(BJ)": 3.3, "rev-vdW-DF2": 2.95, "RPBE": 3.92, "ωB97M-V on a cluster": 3.12}, "agreement": "The slab's 3 methods with dispersion span 0.37 eV, or 13% of r²SCAN+rVV10's value.", "zero_point_term_to_add_eV": {"r²SCAN+rVV10": 0.0}}, {"quantity": "adsorption energy", "definition": "The energy of the adsorbed complex less that of the reactants apart. It's negative where the gas binds, before it reacts. Only places near the reacting sites were searched.", "eV": {"r²SCAN+rVV10": -0.25, "HSE06-D3(BJ)": -0.15, "rev-vdW-DF2": -0.15, "RPBE": 0.25, "ωB97M-V on a cluster": -0.18}, "agreement": "The slab's 3 methods with dispersion agree on the sign, and span 0.10 eV, or 40% of r²SCAN+rVV10's value. RPBE, without dispersion, has the opposite sign to r²SCAN+rVV10.", "zero_point_term_to_add_eV": {"r²SCAN+rVV10": 0.02}}, {"quantity": "reaction energy", "definition": "The energy of the products apart less that of the reactants apart. It's negative where the step releases energy. The surface after was relaxed from this path's end, and may not be in its lowest form.", "eV": {"r²SCAN+rVV10": -0.06, "HSE06-D3(BJ)": 0.07, "rev-vdW-DF2": -0.1, "RPBE": -0.2, "ωB97M-V on a cluster": 0.03}, "agreement": "The slab's 3 methods with dispersion disagree on the sign, and span 0.17 eV. RPBE, without dispersion, has the same sign as r²SCAN+rVV10. ωB97M-V on a cluster has the opposite sign to r²SCAN+rVV10.", "zero_point_term_to_add_eV": {"r²SCAN+rVV10": 0.0}}, {"quantity": "reaction energy before anything leaves", "definition": "The energy of the path's end less that of the reactants apart.", "eV": {"r²SCAN+rVV10": -0.25, "HSE06-D3(BJ)": -0.03, "rev-vdW-DF2": -0.13, "RPBE": 0.37, "ωB97M-V on a cluster": -0.1}, "agreement": "The slab's 3 methods with dispersion agree on the sign, and span 0.22 eV, or 88% of r²SCAN+rVV10's value. RPBE, without dispersion, has the opposite sign to r²SCAN+rVV10.", "zero_point_term_to_add_eV": {"r²SCAN+rVV10": 0.02}}, {"quantity": "desorption energy of what leaves", "definition": "The energy of the products apart less that of the path's end. It includes the surface's relaxation afterwards, and no barrier to it was searched for.", "eV": {"r²SCAN+rVV10": 0.18, "HSE06-D3(BJ)": 0.1, "rev-vdW-DF2": 0.03, "RPBE": -0.58, "ωB97M-V on a cluster": 0.13}, "agreement": "The slab's 3 methods with dispersion agree on the sign, and span 0.15 eV, or 83% of r²SCAN+rVV10's value. RPBE, without dispersion, has the opposite sign to r²SCAN+rVV10.", "zero_point_term_to_add_eV": {"r²SCAN+rVV10": -0.02}}], "rate_constants": {"about": "log₁₀ of rates in s⁻¹ over one saddle at one site, by harmonic transition-state theory. Each takes its method's energies, and r²SCAN+rVV10's quantum vibrations of the atoms that the zero-point terms cover, with those under 50 cm⁻¹ raised to that. The spread is that of the methods with dispersion. It isn't the whole error, since tunnelling, other paths, anharmonic motion and the other atoms' entropy are left out. None is given where a barrier is too low for the theory, or from a molecule that the method binds by under 3kT. They haven't been checked against measurements, and aren't rates of growth or etching.", "tables": [{"of": "From the gas over the saddle. It's for a free site and an ideal gas at 1 Torr, and holds while adsorbed molecules mostly desorb again. None is given where they would mostly fill the site. ", "rates": [{"celsius": 25, "log10_per_second": {"r²SCAN+rVV10": -46.0, "HSE06-D3(BJ)": -54.0, "rev-vdW-DF2": -47.9, "RPBE": -66.9, "ωB97M-V on a cluster": -50.4}, "spread_in_decades": 8.0}, {"celsius": 250, "log10_per_second": {"r²SCAN+rVV10": -26.2, "HSE06-D3(BJ)": -30.8, "rev-vdW-DF2": -27.3, "RPBE": -38.1, "ωB97M-V on a cluster": -28.7}, "spread_in_decades": 4.6}, {"celsius": 600, "log10_per_second": {"r²SCAN+rVV10": -15.5, "HSE06-D3(BJ)": -18.2, "rev-vdW-DF2": -16.1, "RPBE": -22.6, "ωB97M-V on a cluster": -17.0}, "spread_in_decades": 2.7}]}, {"of": "From the adsorbed complex over the saddle. The molecule can desorb instead, so this doesn't rank gases by how readily they react. ", "rates": [{"celsius": 25, "log10_per_second": {"r²SCAN+rVV10": -39.2, "HSE06-D3(BJ)": -45.5, "rev-vdW-DF2": -39.5, "RPBE": null, "ωB97M-V on a cluster": -42.5}, "spread_in_decades": 6.3}, {"celsius": 250, "log10_per_second": {"r²SCAN+rVV10": -18.1, "HSE06-D3(BJ)": null, "rev-vdW-DF2": null, "RPBE": null, "ωB97M-V on a cluster": -20.0}}, {"celsius": 600, "log10_per_second": {"r²SCAN+rVV10": -6.8, "HSE06-D3(BJ)": null, "rev-vdW-DF2": null, "RPBE": null, "ωB97M-V on a cluster": null}}]}, {"of": "Backwards from the path's end over the saddle. The molecule can desorb instead, so this doesn't rank gases by how readily they react. ", "rates": [{"celsius": 25, "log10_per_second": {"r²SCAN+rVV10": -38.5, "HSE06-D3(BJ)": null, "rev-vdW-DF2": null, "RPBE": null, "ωB97M-V on a cluster": -40.4}}, {"celsius": 250, "log10_per_second": {"r²SCAN+rVV10": -17.4, "HSE06-D3(BJ)": null, "rev-vdW-DF2": null, "RPBE": null, "ωB97M-V on a cluster": null}}]}]}, "notes": ["A separate search over sites and conformers found no product of this equation alone that lies more than 0.05 eV below this path's."], "states": {"about": "All of these are r²SCAN+rVV10's, unless a key names another method. An atom's number is its place in the cell, and a bonded neighbour is any atom within about 1.3 times the sum of the covalent radii, which at a saddle can be a mere contact. Energies count from the surface before the step, with any arriving gas far away. An imaginary wavenumber is from DFT's curvature along a direction that the optimiser's model gave, so its size is roughly a lower limit. Stiff vibrations are the harmonic ones above 1300 cm⁻¹, of the atoms around the reacting bonds alone. A slab's gap and edges are those of the whole thin slab at its k-points, surface states and underside included, so they aren't the material's own. Where a molecule has no bound empty level, its LUMO is a state of its box. The dipole is the whole cell's, and is positive where its positive end is on top. Bader's charges are from VASP's smooth valence density, in basins that critic2 found, and in tests lay up to 0.23 e from those of our DFT code (about 6% of Si's, and 10% of H's). ", "in_order": [{"state": "the surface before the step", "is": "a minimum", "lengths_Å": {"Si81–O85": 1.59}, "bonded_neighbours_Å": {"Si81": "F111 1.57, F114 1.57, F112 1.57, O85 1.59", "O85": "Si81 1.59, Si61 1.62"}, "bader_charges_e": {"Si81": 3.28, "O85": -1.62}, "gap_eV": {"r²SCAN+rVV10": 6.63, "HSE06-D3(BJ)": 7.73}, "band_edges_from_the_vacuum_eV": {"r²SCAN+rVV10": {"highest_filled": -8.26, "lowest_empty": -1.62}, "HSE06-D3(BJ)": {"highest_filled": -9.2, "lowest_empty": -1.47}}, "dipole_e_Å": -0.17, "angles_deg": {"Si81–O85–Si61": 147}}, {"state": "the arriving gas", "is": "a molecule of CF₄", "lengths_Å": {"F117–C116": 1.32}, "bonded_neighbours_Å": {"C116": "F119 1.32, F120 1.32, F117 1.32, F118 1.32", "F117": "C116 1.32"}, "bader_charges_e": {"C116": 2.64, "F117": -0.66}, "homo_lumo_gap_eV": {"r²SCAN+rVV10": 10.78, "HSE06-D3(BJ)": 11.86}}, {"state": "the adsorbed complex", "is": "a minimum off the path, the lowest that was found with the gas whole, which may lie at another site", "energy_eV": -0.25, "lengths_Å": {"F117–C116": 1.32, "F119–Si81": 3.23, "F119–Si83": 3.37}, "bonded_neighbours_Å": {"Si81": "F114 1.57, F111 1.57, F112 1.57, O85 1.59", "Si83": "O87 1.61, O77 1.62, O59 1.62, O106 1.63", "C116": "F120 1.32, F118 1.32, F117 1.32, F119 1.33", "F117": "C116 1.32", "F119": "C116 1.33"}, "bader_charges_e": {"Si81": 3.28, "Si83": 3.24, "C116": 2.62, "F117": -0.66, "F119": -0.67, "sum over the atoms from the gas": -0.01}, "gap_eV": {"r²SCAN+rVV10": 6.56, "HSE06-D3(BJ)": 7.67}, "dipole_e_Å": -0.23}, {"state": "the path's start", "is": "a minimum", "energy_eV": -0.2, "lengths_Å": {"Si81–F117": 4.72, "O85–C116": 4.93, "F117–C116": 1.32, "Si81–O85": 1.59}}, {"state": "the saddle", "is": "a saddle", "energy_eV": 2.68, "lengths_Å": {"Si81–F117": 1.67, "O85–C116": 2.59, "F117–C116": 2.36, "Si81–O85": 1.77}, "angles_deg": {"C116–F117–Si81": 106, "O85–Si81–F117": 92, "F117–C116–O85": 60, "Si81–O85–C116": 94}, "stiff_vibrations_per_cm": [1574, 1606], "bonded_neighbours_Å": {"Si81": "F111 1.64, F117 1.67, F112 1.69, F114 1.70, O85 1.77, O78 1.93", "O85": "Si61 1.62, Si81 1.77", "C116": "F118 1.24, F119 1.24, F120 1.25", "F117": "Si81 1.67"}, "bader_charges_e": {"Si81": 3.32, "O85": -1.57, "C116": 2.64, "F117": -0.83}, "gap_eV": {"r²SCAN+rVV10": 2.09, "HSE06-D3(BJ)": 3.37}, "dipole_e_Å": 0.34, "other_bonds_since_the_reactants": "O78–Si81 formed"}, {"state": "the path's end", "is": "a minimum", "energy_eV": -0.25, "lengths_Å": {"Si81–F117": 1.56, "O85–C116": 1.33, "F117–C116": 4.19, "Si81–O85": 4.17}, "bonded_neighbours_Å": {"Si81": "F111 1.56, F114 1.56, F117 1.56, F112 1.58", "O85": "C116 1.33, Si61 1.66", "C116": "O85 1.33, F120 1.34, F118 1.34, F119 1.35", "F117": "Si81 1.56"}, "bader_charges_e": {"Si81": 3.29, "O85": -1.39, "C116": 2.54, "F117": -0.82}, "gap_eV": {"r²SCAN+rVV10": 6.59, "HSE06-D3(BJ)": 7.59}, "dipole_e_Å": 0.09}, {"state": "the surface after the step", "is": "a minimum", "lengths_Å": {"O85–C116": 1.33}, "bonded_neighbours_Å": {"O85": "C116 1.33, Si61 1.66", "C116": "F120 1.33, F118 1.34, F119 1.36, O85 1.33"}, "bader_charges_e": {"O85": -1.39, "C116": 2.54}, "gap_eV": {"r²SCAN+rVV10": 6.66, "HSE06-D3(BJ)": 7.7}, "band_edges_from_the_vacuum_eV": {"r²SCAN+rVV10": {"highest_filled": -8.1, "lowest_empty": -1.44}, "HSE06-D3(BJ)": {"highest_filled": -9.03, "lowest_empty": -1.33}}, "dipole_e_Å": -0.02}, {"state": "the leaving gas", "is": "a molecule of SiF₄", "lengths_Å": {"Si81–F117": 1.56}, "bonded_neighbours_Å": {"Si81": "F114 1.56, F112 1.56, F111 1.56, F117 1.56", "F117": "Si81 1.56"}, "bader_charges_e": {"Si81": 3.3, "F117": -0.82}, "homo_lumo_gap_eV": {"r²SCAN+rVV10": 10.5, "HSE06-D3(BJ)": 11.51}}]}, "structures": {"about": "Positions in Å of the reacting groups and the atoms that hold them, with the vacuum along +z. The minima and saddles are r²SCAN+rVV10's. The slab is periodic in its plane, so two bonded atoms may be printed a cell apart.", "the path's start": "Si61 7.49 14.10 11.84; O78 3.70 13.14 12.43; Si81 6.02 13.67 14.42; O85 6.50 13.38 12.93; F111 7.25 13.81 15.40; F112 5.25 15.03 14.54; F114 5.12 12.51 14.94; C116 10.16 11.79 15.82; F117 10.12 12.84 16.62; F118 9.22 11.89 14.90; F119 11.36 11.73 15.24; F120 9.97 10.69 16.53", "the saddle": "Si61 7.38 14.02 11.92; O78 4.18 13.16 12.14; Si81 4.95 13.36 13.90; O85 6.50 13.27 13.05; F111 4.90 14.99 13.79; F112 3.37 13.32 14.49; F114 4.95 11.66 14.01; C116 7.80 12.40 15.12; F117 5.70 13.43 15.39; F118 8.37 11.83 14.17; F119 8.16 13.55 15.44; F120 7.22 11.66 15.95", "the path's end": "Si61 7.62 14.04 11.78; O78 3.76 13.10 12.44; Si81 3.80 12.50 15.68; O85 6.81 13.06 12.86; F111 4.50 13.77 15.11; F112 2.28 12.86 15.88; F114 3.90 11.24 14.76; C116 7.26 12.74 14.07; F117 4.40 12.16 17.07; F118 8.48 12.18 14.07; F119 7.34 13.82 14.88; F120 6.43 11.86 14.65"}, "run_times": ["search for the lowest product with the learned potential PET-MAD and D3(BJ), 3 runs (113 to 120 atoms): 464 to 752 s each on 16 vCPUs (AMD EPYC).", "relaxations with the learned potential PET-MAD and D3(BJ) (115 atoms): 637 s on 8 vCPUs (AMD EPYC).", "search for the step's paths with the learned potential PET-MAD and D3(BJ), 2 runs (120 atoms): 8,380 to 14,197 s each on 16 vCPUs (AMD EPYC, Intel Xeon).", "starts for a second search with the learned potential PET-MAD and D3(BJ), 2 runs (120 atoms): 402 to 640 s each on 8 vCPUs (AMD EPYC).", "searches for saddles and their ends with a learned potential, and not DFT, 2 runs (120 atoms): 170 to 212 s each on one shared H100.", "first guesses at the step's saddles with the learned potential PET-MAD and D3(BJ) (120 atoms): 601 s on 16 vCPUs (Intel Xeon).", "relaxations with a learned potential, and not DFT (115 atoms): 46 s on one shared H100.", "checks of the proposed structures with the learned potential PET-MAD and D3(BJ) (120 atoms): 51 s on 8 vCPUs (AMD EPYC).", "single points of a molecule or a capped cluster in HSE06-D3(BJ), ωB97M-V, r²SCAN+rVV10, in a triple-zeta basis, in PySCF, 4 runs (5 to 15 atoms): 41 to 91 s each on 8 vCPUs (AMD EPYC, Intel Xeon).", "single points of a molecule or a capped cluster in HSE06-D3(BJ), ωB97M-V, r²SCAN+rVV10, in a triple-zeta basis, in PySCF, 3 runs (20 atoms): 171 to 228 s each on 16 vCPUs (AMD EPYC)."]}